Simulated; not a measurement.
{"formula": "K4ZnAs2", "space_group": "R-3m", "property": "point defect", "of": {"defect": "K on Zn's site"}, "method": {"name": "DD-RSH-CAM supercell at one k-point, with the atoms held where r²SCAN+rVV10 left them after a search in PBEsol, and corrected for its size", "program": "VASP 6.6.1, with our DFT code for the band gap and the permittivities, and pydefect 0.10.1 for the correction"}, "notes": ["Charges from +3 to −1 were calculated, in a supercell of 56 atoms whose images lie 11.4 Å apart. There, at one mean-value k-point, away from Γ, VASP relaxed 17 defect structures with PBEsol, and then, with r²SCAN+rVV10, the best at each charge that the defect held. A relaxation stops, often at its first step in the second functional, once it is predicted to gain under 4 meV more in the first or 8 meV in the second, and that gain is counted. One that runs out of steps may have up to 50 meV left. The size correction (after Kumagai and Oba) uses a static permittivity of 6.4 to 10.3 by axis.", "The remaining notes are on the crystal's structure and ground state.", "The gap in r²SCAN+rVV10 is typically 20 to 30% too narrow, by our tests."], "caution": "Some of these results are doubtful; see the notes after them.", "values": {"host_band_gap_eV": 2.08, "stable_charges": [3, 2, 1, 0, -1], "transition_levels": [{"charges": "+3/+2", "above_valence_band_eV": 0.16, "below_conduction_band_eV": 1.91}, {"charges": "+2/+1", "above_valence_band_eV": 1.02, "below_conduction_band_eV": 1.05}, {"charges": "+1/0", "above_valence_band_eV": 1.74, "below_conduction_band_eV": 0.33}, {"charges": "0/-1", "above_valence_band_eV": 1.93, "below_conduction_band_eV": 0.14}]}, "structure": {"cell": {"a": 5.69, "c": 26.706}, "sites": [["K", "6c", 0, 0, 0.2085], ["K", "6c", 0, 0, 0.3829], ["Zn", "3a", 0, 0, 0], ["As", "6c", 0, 0, 0.0854]], "relaxed_in": "r²SCAN+rVV10", "starting_structure": "a measured one from the Crystallography Open Database"}, "ground_state": {"method": "r²SCAN+rVV10", "program": "our DFT code", "energy_above_hull_meV_per_atom": 0, "magnetic_order": "none"}, "notes_on_the_results": {"notes": ["VASP then ran DD-RSH-CAM on five of the defect's structures and on the perfect cell, with the atoms held. Those are the states that were stable in r²SCAN or might become so, and the hybrid hasn't tested any other charge. The valence-band top is the perfect cell's highest level, moved by r²SCAN's step from its k-point to the true top, and the gap of 2.1 eV is DD-RSH-CAM's by our DFT code. DD-RSH-CAM's share of exact exchange falls from 100% at short range to 22% at long range, which is the inverse of the crystal's electronic permittivity, and is half way between at 0.5 Å.", "As the Fermi level rises through the gap, the defect's charge goes from +3 to +2, then +1, then 0, then −1. (+3/+2) lies 0.16 eV above the valence-band top and 1.91 eV below the conduction-band bottom. (+2/+1) lies 1.02 eV above the valence-band top and 1.05 eV below the conduction-band bottom. (+1/0) lies 1.74 eV above the valence-band top and 0.33 eV below the conduction-band bottom. (0/−1) lies 1.93 eV above the valence-band top and 0.14 eV below the conduction-band bottom.", "Counting from the valence-band top, the study from r²SCAN+rVV10's energies, in HSE06's gap of 1.4 eV, has (+2/+1) at 0.45 eV; (+1/0) at 1.09 eV. That puts (+2/+1) 0.98 eV and (+1/0) 0.34 eV below HSE06's conduction-band bottom.", "At a charge of −1, it has 2 As at 3.20 to 3.47 Å, 4 K at 3.52 to 3.72 Å and 2 Zn at 3.64 to 3.84 Å, where Zn had 2 As at 2.28 Å and 3 K at 3.54 Å, and lies 2.4 Å off the site, and one K atom has moved 2.4 Å away from the defect's site. At a charge of 0, with one unpaired electron and 76% of the atoms' spin on two As, it has 3 As at 3.24 to 3.85 Å, 2 Zn at 3.50 to 3.59 Å and 4 K at 3.54 to 3.81 Å, where Zn had 2 As at 2.28 Å and 3 K at 3.54 Å, and lies 2.8 Å off the site, and one K atom has moved 2.6 Å away from the defect's site. At a charge of +1, it has 4 As at 3.29 to 3.64 Å, 2 Zn at 3.41 Å and 5 K at 3.55 to 3.99 Å, where Zn had 2 As at 2.28 Å and 3 K at 3.54 Å, and lies 3.2 Å off the site, and one K atom has moved 3.0 Å away from the defect's site, and two As have formed a bond of 2.66 Å. At a charge of +2, with one unpaired electron and 81% of the atoms' spin on two As, it has 4 As at 3.36 to 3.56 Å, 2 Zn at 3.39 Å and 4 K at 3.61 to 3.90 Å, where Zn had 2 As at 2.28 Å and 3 K at 3.54 Å, and lies 3.3 Å off the site, and one K atom has moved 3.2 Å away from the defect's site, and two As have formed a bond of 2.44 Å. At a charge of +3, with two unpaired electrons and 86% of the atoms' spin on two As, it has 2 Zn at 3.36 Å, 4 As at 3.44 to 3.51 Å and 8 K at 3.70 to 4.34 Å, where Zn had 2 As at 2.28 Å and 3 K at 3.54 Å, and lies 3.5 Å off the site, and one K atom has moved 3.3 Å away from the defect's site, and two As have formed a bond of 2.31 Å.", "At a charge of +3, DD-RSH-CAM leaves a force of 0.8 eV/Å, net of any in the perfect cell, on an atom, so that state might gain up to some tenths of an eV by relaxing.", "That near the valence-band top, and at so high a charge, (+3/+2) may not lie in the gap at all, given the error of the correction for the cell's size. Not every starting structure settled in the search for a distortion that traps an electron at a charge of +1, so a lower state at a charge of 0 may have been missed.", "Each charge's spin was chosen at a k-point that splits degenerate levels, and in PBEsol unless another came close there, so a higher one may be the true one. At a charge of −1, 0, +1, +2 and +3 it has moved so far that it is really an interstitial beside a vacancy. This K has no valence electron left to give once the defect's charge is −1, so at +1 the further holes are on the host's atoms. Only the nearest neighbours are listed, so longer bonds may be left out.", "The charge 0 is stable by only 0.09 eV, which is within this method's error, so it may not be stable at all."], "on_the_method": {"known_error": "This sort of defect wasn't checked systematically, but donors' levels deeper than 0.1 eV were 0.4 eV from measured ones on average, and anion vacancies' 0.2 eV."}}, "run_times": {"this_property": ["Our DFT code, r²SCAN DFPT permittivity and Born charges with their ground state (7 atoms, 108 k-points, further k-points of its own for the field's response): 25 s on 16 vCPUs (AMD EPYC).", "Our DFT code, RPA@r²SCAN dielectric matrix at one q-point with its ground state (7 atoms, 4 k-points, 1,041 empty bands, 150 eV screening cutoff): 19 s on 16 vCPUs (AMD EPYC).", "Our DFT code, DD-RSH-CAM single point (7 atoms, 64 k-points): 53 s on 16 vCPUs (AMD EPYC).", "Our DFT code, r²SCAN single point, 2 runs (7 atoms): 5 s (32 k-points) and 8 s (196 k-points) on 4 vCPUs (AMD EPYC).", "Our DFT code, r²SCAN single point with band energies, 3 runs (7 atoms, 32 k-points): from 6 s (bands at 12 k-points) to 10 s (bands at 47 k-points) on 4 vCPUs (AMD EPYC), summing to 23 s.", "Our DFT code, HSE06 single point (7 atoms, 64 k-points): 46 s on 16 vCPUs (AMD EPYC).", "Our DFT code, r²SCAN single point with band energies (7 atoms, 108 k-points, bands at 4 k-points): 6 s on 4 vCPUs (AMD EPYC).", "Our DFT code, r²SCAN DFPT Γ-point phonons, permittivity and Born charges with their ground state (7 atoms, 108 k-points, further k-points of its own for the field's response): 30 s on 16 vCPUs (AMD EPYC).", "pydefect, finite-size charge corrections, 22 runs: 2 to 4 s each on 4 vCPUs, summing to 62 s.", "Its runs, timed or not, include those on the perfect crystal, and the semilocal search for the defect's structures."]}}